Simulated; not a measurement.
{"formula": "Rb3AgNp2S6", "space_group": "C2/m", "property": "effective masses", "method": {"name": "r²SCAN+rVV10 without spin–orbit coupling or phonons, as the bare bands' conductivity masses, averaged over each edge's carriers at 300 K", "program": "The DFT code and BoltzTraP2 26.3.1"}, "notes": ["A carrier's mass is the harmonic mean over directions.", "The distance to the next band is the least at one k-point, among the states within 0.1 eV of the edge.", "The masses are averaged over magnetic domains.", "The moments are held in their order, which a real crystal may have lost at 300 K. Another order, even of nearly the same energy, can halve or double a heavy mass.", "Values are capped at 50 mₑ. A heavier mass is only rough, and the interpolation's noise can make it far too light.", "In reality an actinide's 5f bands are much changed by spin–orbit coupling and by correlation, which are left out, so the figures for any edge that is made of them are only a rough guide.", "The remaining notes are on the crystal's structure and ground state.", "A partly filled 5f shell has several states in r²SCAN, and a calculation can end in one that is up to 0.1 eV per atom above the lowest, with another gap and another ranking of the magnetic orders.", "The ground state's moments on neptunium are the spins alone, without the orbital moments that spin–orbit coupling brings. The real moments on neptunium, and their order, may be quite different, or they may vanish.", "r²SCAN puts the filled 5f levels of neptunium too high and the empty ones too low, so the real gap may be much wider than r²SCAN's.", "With spin–orbit coupling a gap in r²SCAN+rVV10 is usually too narrow, so it needn't be nearer the real one than the gap without.", "r²SCAN+rVV10 can choose the wrong magnetic order, or give one to a crystal that really has none."], "caution": "Some of these results are doubtful; see the notes after them.", "structure": {"cell": {"a": 7.002, "b": 12.175, "c": 7.929, "beta": 106.74}, "sites": [["Rb", "2a", 0, 0, 0], ["Rb", "4g", 0, 0.3451, 0], ["Ag", "2d", 0, 0.5, 0.5], ["Np", "4h", 0, 0.1675, 0.5], ["S", "4i", 0.2135, 0, 0.6898], ["S", "8j", 0.2433, 0.322, 0.6986]], "relaxed_in": "r²SCAN+rVV10", "starting_structure": "a calculated one from the Alexandria database"}, "values": {"electron_mass_mₑ": 14, "electron_masses_by_direction_mₑ": {"along b": 7.0, "along a": 14, "normal to the ab plane": "over 50"}, "electron_density_of_states_mass_mₑ": 12, "effective_density_of_conduction_states_at_300_K_per_cm3": 1.1e+21, "distance_to_the_next_conduction_band_of_its_spin_eV": 0.02, "hole_mass_mₑ": 7.4, "hole_masses_by_direction_mₑ": {"at 7° from [10−1]": 3.7, "along b": 9.5, "along [101]": 36}, "hole_density_of_states_mass_mₑ": 8.5, "effective_density_of_valence_states_at_300_K_per_cm3": 6.3e+20, "distance_to_the_next_valence_band_of_its_spin_eV": 0.0}, "ground_state": {"method": "r²SCAN+rVV10", "program": "dft", "energy_above_hull_meV_per_atom": 41, "magnetic_order": "antiferromagnetic"}, "notes_on_the_results": {"notes": ["Electrons: 7.04 mₑ along b, 14.3 along a and 1200 normal to the ab plane, with a harmonic mean of 14.1. Their density-of-states mass, with all bands and valleys, is 12.1 mₑ. At the edge's own wavevector, the next band of its spin lies 0.05 eV higher. Among the states within 0.1 eV of the edge, that vertical distance falls to about 0.02 eV.", "HSE06 puts a band edge in another valley, so the masses may differ from these.", "The gap of these bands, 0.97 eV, is well under HSE06's, 2.11, so their edges may be other states than the real ones, or have other shapes.", "The magnetic cell is twice as large as the crystal's primitive cell. That folds the bands, so the next band can be the same one, brought from another wavevector."], "on_the_method": {"known_error": "We have no test on magnets or on bands as narrow as its electrons' and holes', whose masses depend strongly on the functional, and whose real carriers often hop as small polarons."}}, "run_times": {"this_property": ["r²SCAN+rVV10 single point with band energies, 6 runs (24 atoms, 72 k-points, spin-polarised): from 17 min (bands at 46 k-points) to 41 min (bands at 43 k-points) on 16 vCPUs (Intel Xeon), summing to 2.7 h.", "BoltzTraP2, band interpolation and Boltzmann transport (24 atoms, 20 bands, 332 irreducible k-points): 6 s on 4 vCPUs (AMD EPYC).", "Together these used 43 vCPU-hours."]}}